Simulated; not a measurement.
{"material": "amorphous Zn₅₄Ge₃₀Mg₉Ga₇ oxide", "nominal_atomic_percent": {"Ga": 3.0, "Ge": 12.85, "Mg": 3.85, "O": 57.17, "Zn": 23.13}, "how_its_cells_were_made": "The learned potential PET-MAD-S 1.6 cooled 6 melts of about 99 atoms (starting temperature 3000 to 3700 K) at 67 to 82 K/ps, with its pressure corrected to DFT's, to 45% of their starting temperature, and then to 300 K in a few ps. VASP, in r²SCAN+rVV10 without spin, then relaxed each glass's atoms and volume at 0 K. Springs kept the hot anions from pairing. So fast a quench leaves more disorder than a real glass has, and the composition may really crystallise or unmix.", "cells": 6, "density": {"method": "The volume that VASP's r²SCAN+rVV10 gave after the learned potential's quench.", "known_error": "It was 4% from the measured density (root mean square) in 45 oxide glasses and dense films.", "g_per_cm3": 4.98}, "thermal_conductivity": {"method": "Calculated by the harmonic theory of Allen and Feldman, in r²SCAN+rVV10 without spin, by our plane-wave PAW DFT code. That relaxed each cell's atoms again at its volume, to 0.003 eV/Å, and found its force constants by perturbation theory, at 500 eV and Γ. They were interpolated to 4×4×4 wavevectors, with the long-ranged forces of the Born charges. A mode's diffusivity sums its couplings to the others by the heat flux, and we gave that sum's delta function a Gaussian's standard deviation of 1 to 1.1 meV, which is four spacings of the lower half of the modes. The modes have Bose–Einstein statistics, and the structure is frozen at every temperature. Anharmonicity, the long free paths of sound waves, any electrons' heat and a film's interfaces are left out.", "known_error": "It usually reads low, and it failed its check on films. For about 55 bulk oxide glasses at room temperature, it gave a median 0.8 of the measured value, and 0.65 to 1.1 for eight in ten. About a quarter of those were measured as diffusivities, which we multiplied by our own heat capacities. For 19 oxide and nitride films the median was 0.8 too, but that range was 0.5 to 1.6, and it predicted the changes between one laboratory's films no better than assuming none. In–Zn and In–Ga–Zn oxides read 0.45 to 0.75, and no oxide of Hf or Zr could be checked. Other temperatures are nearly unchecked, and the cold values can be much lower still, as Si₃N₄'s was at 100 K.", "numerical_tests": "In tests on three to fourteen oxide cells each, other k-points, a higher cutoff or HSE06 moved the value at 300 K by under 2%. Twice the atoms moved Al₂O₃'s by 2%, and SiO₂'s by −1 ± 8%. VASP's force constants, with our own sum, agreed within 3% in two cells.", "cautions": ["Some of these results are doubtful; see the notes after them."], "at_300_k_w_per_m_k": 0.761, "its_standard_error_over_the_cells": 0.02, "by_cell_at_300_k_w_per_m_k": {"1": 0.743, "2": 0.774, "3": 0.689, "4": 0.795, "5": 0.759, "6": 0.805}, "thermal_diffusivity_at_300_k_mm2_per_s": 0.297, "by_temperature_w_per_m_k": {"100 K": 0.45, "150 K": 0.581, "200 K": 0.665, "250 K": 0.722, "300 K": 0.761, "400 K": 0.809, "500 K": 0.835, "600 K": 0.851}, "notes_on_the_results": {"cautions": ["In cell 3, some interpolated modes away from Γ are imaginary, and are left out."]}}, "minimum_thermal_conductivity": {"method": "Cahill and Pohl's formula, for comparison, with the speeds of sound from Voigt's averages of VASP's r²SCAN+rVV10 elastic constants. For those a learned potential proposed how the ions follow a strain.", "known_error": "For about 75 oxides and nitrides, the value at 300 K was a median 1.0 times the measured one, and 0.7 to 1.6 for eight in ten. Such cells' Young's moduli average about a fifth under the measured ones, so the speeds are probably a tenth low.", "longitudinal_and_transverse_speeds_km_per_s": [5.07, 2.59], "at_300_k_w_per_m_k": 0.96, "at_high_temperature_w_per_m_k": 1.1}, "thermodynamics": {"method": "Our harmonic sums over the same r²SCAN+rVV10 modes of our DFT code, at constant volume.", "known_error": "They weren't checked against measurements. They leave out anharmonicity, expansion, the glass transition and the configurational entropy.", "heat_capacity_j_per_g_k": {"100 K": 0.231, "150 K": 0.333, "200 K": 0.412, "250 K": 0.471, "300 K": 0.515, "400 K": 0.573, "500 K": 0.606, "600 K": 0.627}, "vibrational_entropy_at_300_k_j_per_k_and_mole_of_atoms": 20.9, "zero_point_energy_mev_per_atom": 67.7}, "vibrations": {"method": "Our sums over the same harmonic r²SCAN+rVV10 modes and Allen–Feldman diffusivities of our DFT code, with the cells pooled. A participation ratio is 1 where all atoms share a mode's energy equally.", "known_error": "They weren't checked against measurements. In four cells of various glasses, VASP's wavenumbers agreed within about 5 cm⁻¹ (root mean square). So small a cell describes the lowest band poorly, and overstates a localised mode's participation ratio.", "columns": ["per cent of the modes", "their mean diffusivity in mm²/s", "per cent of the conductivity at 300 K", "their mean participation ratio at Γ", "per cent of the infrared intensity at Γ, by the Born charges of every cell"], "by_wavenumber_per_cm": {"0 to 50": [1.7, 0.846, 6.6, 0.19, 0.2], "50 to 100": [8.7, 0.467, 17.9, 0.3, 1.0], "100 to 150": [11.6, 0.401, 20.1, 0.35, 2.2], "150 to 200": [9.8, 0.363, 14.9, 0.41, 3.5], "200 to 250": [8.4, 0.31, 10.6, 0.42, 4.3], "250 to 300": [7.7, 0.249, 7.4, 0.39, 6.1], "300 to 350": [6.9, 0.207, 5.2, 0.35, 6.6], "350 to 400": [6.0, 0.193, 4.0, 0.29, 8.5], "400 to 450": [5.2, 0.172, 2.9, 0.24, 9.7], "450 to 500": [5.1, 0.183, 2.8, 0.21, 10.4], "500 to 550": [4.9, 0.162, 2.1, 0.18, 8.2], "550 to 600": [4.9, 0.153, 1.8, 0.16, 7.8], "600 to 650": [3.4, 0.112, 0.9, 0.11, 5.2], "650 to 700": [2.9, 0.102, 0.6, 0.09, 5.6], "700 to 750": [4.0, 0.117, 0.8, 0.11, 7.7], "750 to 800": [4.3, 0.122, 0.8, 0.11, 6.7], "800 to 850": [3.2, 0.103, 0.4, 0.07, 4.8], "850 to 900": [1.3, 0.058, 0.1, 0.03, 1.5], "900 to 950": [0.1, 0.004, 0.0, 0.02, 0.0]}}, "dielectric_response": {"method": "Perturbation theory in r²SCAN+rVV10 by our DFT code, on a shifted 2×2×2 mesh, with the ions' part from the harmonic modes at Γ. One soft mode can dominate that part in a cell, so these are medians over every cell.", "known_error": "These weren't themselves checked against measurements. In 356 oxide cells both constants were a median 2% above those of a method in VASP, whose static constant erred by about 25% against measured oxides. That one was 1.6 to 1.8 times too high for five of nine films with much La or Zr, and only 0.4 to 0.6 of the four highest measured constants, those of Nb₂O₅, SrTa₂O₆, LaLuO₃ and a bismuth borate.", "electronic_dielectric_constant": 3.56, "static_dielectric_constant": 11.2, "mean_born_charges_e": {"Ga": 2.9, "Ge": 3.35, "Mg": 2.11, "O": -1.91, "Zn": 2.14}}, "run_times": ["r²SCAN+rVV10 relaxation, perturbation theory with a field and Allen–Feldman sums in our DFT code, 6 runs (98 to 101 atoms): 531 to 813 s each on 16 vCPUs (AMD EPYC)."]}